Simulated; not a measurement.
{"solid": "Ta5Si3", "about": "A crystal that was tested as a rival to conductors in their atomic layer deposition. It may be unstable, or no solid at these temperatures. It was relaxed from a database's structure, with no shaking. No other forms were searched, so this needn't be the lowest or the usual one.", "method": "Plane-wave PAW DFT, with no Hubbard U or spin–orbit coupling. rev-vdW-DF2 made the structures, and the other functionals are single points on those. Each energy had a search for lower electronic states, and is extrapolated to no smearing. optB88-vdW is close kin to rev-vdW-DF2, so their agreement shows little, and RPBE has no dispersion, which leaves layered and molecular crystals strained or unbound. Every functional's thermal terms come from rev-vdW-DF2's harmonic phonons (by phonopy), at a fixed volume, with no electronic, magnetic or configurational entropy. Melting, sublimation and other changes of phase are ignored.", "lab_check": "Against 26 measured enthalpies of formation of silicides and aluminides, the mean absolute error was 0.032 eV an atom (5.9% of the mean size) in rev-vdW-DF2, 0.046 (8.6%) in r²SCAN+rVV10, 0.049 (9.1%) in optB88-vdW and 0.026 (4.8%) in RPBE. In rev-vdW-DF2, 226 differences between them of over 0.1 eV an atom (0.29 on average) were 15% off, and 100% had the right sign. So rev-vdW-DF2 met our pass mark (0.07 eV an atom and 15%, with differences under 50% off and 85% right in sign). Other solids weren't checked.", "formation_in_eV_an_atom": {"from": "solid Ta and solid Si", "static_energy": {"rev-vdW-DF2": -0.582, "r²SCAN+rVV10": -0.68, "optB88-vdW": -0.516, "RPBE": -0.604}, "agreement_on_that": "The methods agree on the sign, and range over 0.16 eV an atom, or 28% of their mean.", "enthalpy_at_298_K": {"rev-vdW-DF2": -0.581, "r²SCAN+rVV10": -0.679, "optB88-vdW": -0.515, "RPBE": -0.602}, "free_energy_at_200_°C": {"rev-vdW-DF2": -0.557, "r²SCAN+rVV10": -0.655, "optB88-vdW": -0.491, "RPBE": -0.579}, "free_energy_at_300_°C": {"rev-vdW-DF2": -0.552, "r²SCAN+rVV10": -0.65, "optB88-vdW": -0.486, "RPBE": -0.574}, "free_energy_at_400_°C": {"rev-vdW-DF2": -0.547, "r²SCAN+rVV10": -0.645, "optB88-vdW": -0.481, "RPBE": -0.568}}, "in_rev-vdW-DF2": {"space_group": "I4/mcm (140)", "volume_in_Å³_an_atom": 15.87, "shortest_distances_in_Å": {"Si–Si": 2.413, "Si–Ta": 2.562, "Ta–Ta": 2.845}, "structure": {"cell": {"a_Å": 7.528, "b_Å": 7.528, "c_Å": 7.528, "alpha": 128.529, "beta": 128.529, "gamma": 75.77}, "fractional_positions": "Ta 0.5140 0.6850 0.5000; Ta 0.0140 0.5140 0.8289; Ta 0.6850 0.1850 0.1711; Ta 0.9860 0.4860 0.1711; Ta 0.1850 0.0140 0.5000; Ta 0.4860 0.3150 0.5000; Ta 0.8150 0.9860 0.5000; Ta 0.3150 0.8150 0.8289; Ta 0.0000 0.0000 0.0000; Ta 0.5000 0.5000 0.0000; Si 0.6305 0.1305 0.7610; Si 0.1305 0.3695 0.5000; Si 0.8695 0.6305 0.5000; Si 0.3695 0.8695 0.2390; Si 0.2500 0.2500 0.0000; Si 0.7500 0.7500 0.0000"}, "phonons": {"atoms_in_the_supercell": 64, "highest_in_cm⁻¹_with_no_LO–TO_splitting": 471, "zero_point_energy_in_eV_an_atom": 0.041, "entropy_at_298_K_in_J/K_a_mole_of_formula_units": 229.0}}, "run_times": ["rev-vdW-DF2 relaxation of a crystal (16 atoms): 16 s on 16 vCPUs (AMD EPYC).", "rev-vdW-DF2 single point, with a search for lower electronic states (16 atoms): 31 s on 16 vCPUs (AMD EPYC).", "r²SCAN+rVV10 single point, with a search for lower electronic states (16 atoms): 75 s on 16 vCPUs (AMD EPYC).", "optB88-vdW single point, with a search for lower electronic states (16 atoms): 37 s on 16 vCPUs (AMD EPYC).", "RPBE single point, with a search for lower electronic states (16 atoms): 25 s on 16 vCPUs (AMD EPYC).", "rev-vdW-DF2 forces for phonopy's finite displacements, in the DFT code (64 atoms): 322 s on 16 vCPUs (AMD EPYC)."]}